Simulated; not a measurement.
{"series": "A free film of TiO2, 6 layers of cations thick, with 4 in each, at its crystal's own lattice, doped with 1 × (1 Al for Ti and 1 F for O) in the cell", "what_changes": "the phase and its face", "about": "These values are gathered from the members' own records, and the series may have further members that aren't given here. A pair of members is compared in the methods that have both. The methods disagree on it if two put it in opposite orders, each by more than any stated margin, and it's otherwise too close to tell if one is within that margin. Signs are counted likewise. A percentage is null where the mean size is within the margin. Agreement between methods doesn't show that they're right.", "quantities": [{"quantity": "the segregation energy from the middle to the top layer, in eV for each atom of the first-named dopant", "methods_and_checks": ["Single points, in VASP unless another code is named, on r²SCAN+rVV10 structures that the learned potential PET-MAD searched, at 0 K with static nuclei. One-shot HSE06 is HSE06's energy and levels on r²SCAN+rVV10's orbitals, without self-consistency. Each member is in the lowest form that was found to keep its phase and its dopants' depth, and their sites in those needn't be alike. r²SCAN+rVV10's segregation energies, against 4 estimated from annealed surfaces (Y in ZrO2 and Al2O3, Ca in MgO and Mg in Al2O3): 143% off on average (our mark is 50%), and 3 are too large in size; 4 of 4 have the right sign. This missed our marks. Their trends across dopants, and the solution energies, are unchecked. A search with twice the effort, from another seed, found a lower form, by over 0.05 eV a cell, in 3 of 35 of the dopants' depths that keep their phase. The largest gain was 1.05 eV a cell, or 70% of their mean solution energy."], "members": [{"member": "anatase (I4₁/amd), (101)", "r²SCAN+rVV10": -0.23, "r²SCAN": -0.195, "PBEsol": -0.184, "LDA": -0.236, "one-shot HSE06": -0.235}, {"member": "rutile (P4₂/mnm), (110)", "r²SCAN+rVV10": -0.151, "r²SCAN": -0.112, "PBEsol": -0.113, "LDA": -0.103, "one-shot HSE06": -0.088}], "agreement": {"margin": 0.03, "all methods": {"on_each_member's_sign": {"agree": 2, "disagree": 0}, "on_each_pair's_order": {"agree": 1, "disagree": 0}}, "r²SCAN against r²SCAN+rVV10": {"on_each_member's_sign": {"agree": 2, "disagree": 0}, "on_each_pair's_order": {"agree": 1, "disagree": 0}, "mean_difference": 0.037, "mean_absolute_difference_as_percent_of_the_mean_size": 19.4, "mean_absolute_difference_in_changes_between_members_as_percent_of_their_mean_size": 5.1}, "PBEsol against r²SCAN+rVV10": {"on_each_member's_sign": {"agree": 2, "disagree": 0}, "on_each_pair's_order": {"agree": 1, "disagree": 0}, "mean_difference": 0.042, "mean_absolute_difference_as_percent_of_the_mean_size": 22.0, "mean_absolute_difference_in_changes_between_members_as_percent_of_their_mean_size": 10.1}, "LDA against r²SCAN+rVV10": {"on_each_member's_sign": {"agree": 2, "disagree": 0}, "on_each_pair's_order": {"agree": 1, "disagree": 0}, "mean_difference": 0.021, "mean_absolute_difference_as_percent_of_the_mean_size": 14.2, "mean_absolute_difference_in_changes_between_members_as_percent_of_their_mean_size": 68.4}, "one-shot HSE06 against r²SCAN+rVV10": {"on_each_member's_sign": {"agree": 2, "disagree": 0}, "on_each_pair's_order": {"agree": 1, "disagree": 0}, "mean_difference": 0.029, "mean_absolute_difference_as_percent_of_the_mean_size": 17.8, "mean_absolute_difference_in_changes_between_members_as_percent_of_their_mean_size": 86.1}}}, {"quantity": "the segregation energy from the middle to the second layer, in eV for each atom of the first-named dopant", "methods_and_checks": ["Single points, in VASP unless another code is named, on r²SCAN+rVV10 structures that the learned potential PET-MAD searched, at 0 K with static nuclei. One-shot HSE06 is HSE06's energy and levels on r²SCAN+rVV10's orbitals, without self-consistency. Each member is in the lowest form that was found to keep its phase and its dopants' depth, and their sites in those needn't be alike. r²SCAN+rVV10's segregation energies, against 4 estimated from annealed surfaces (Y in ZrO2 and Al2O3, Ca in MgO and Mg in Al2O3): 143% off on average (our mark is 50%), and 3 are too large in size; 4 of 4 have the right sign. This missed our marks. Their trends across dopants, and the solution energies, are unchecked. A search with twice the effort, from another seed, found a lower form, by over 0.05 eV a cell, in 3 of 35 of the dopants' depths that keep their phase. The largest gain was 1.05 eV a cell, or 70% of their mean solution energy."], "members": [{"member": "anatase (I4₁/amd), (101)", "r²SCAN+rVV10": -0.05, "r²SCAN": -0.047, "PBEsol": -0.044, "LDA": -0.062, "one-shot HSE06": -0.047}, {"member": "rutile (P4₂/mnm), (110)", "r²SCAN+rVV10": -0.232, "r²SCAN": -0.239, "PBEsol": -0.224, "LDA": -0.159, "one-shot HSE06": -0.205}], "agreement": {"margin": 0.03, "all methods": {"on_each_member's_sign": {"agree": 2, "disagree": 0}, "on_each_pair's_order": {"agree": 1, "disagree": 0}}, "r²SCAN against r²SCAN+rVV10": {"on_each_member's_sign": {"agree": 2, "disagree": 0}, "on_each_pair's_order": {"agree": 1, "disagree": 0}, "mean_difference": -0.002, "mean_absolute_difference_as_percent_of_the_mean_size": 3.5, "mean_absolute_difference_in_changes_between_members_as_percent_of_their_mean_size": 5.5}, "PBEsol against r²SCAN+rVV10": {"on_each_member's_sign": {"agree": 2, "disagree": 0}, "on_each_pair's_order": {"agree": 1, "disagree": 0}, "mean_difference": 0.007, "mean_absolute_difference_as_percent_of_the_mean_size": 5.0, "mean_absolute_difference_in_changes_between_members_as_percent_of_their_mean_size": 1.1}, "LDA against r²SCAN+rVV10": {"on_each_member's_sign": {"agree": 2, "disagree": 0}, "on_each_pair's_order": {"agree": 1, "disagree": 0}, "mean_difference": 0.0305, "mean_absolute_difference_as_percent_of_the_mean_size": 30.1, "mean_absolute_difference_in_changes_between_members_as_percent_of_their_mean_size": 46.7}, "one-shot HSE06 against r²SCAN+rVV10": {"on_each_member's_sign": {"agree": 2, "disagree": 0}, "on_each_pair's_order": {"agree": 1, "disagree": 0}, "mean_difference": 0.015, "mean_absolute_difference_as_percent_of_the_mean_size": 10.6, "mean_absolute_difference_in_changes_between_members_as_percent_of_their_mean_size": 13.2}}}, {"quantity": "the segregation energy from the second to the top layer, in eV for each atom of the first-named dopant", "methods_and_checks": ["Single points, in VASP unless another code is named, on r²SCAN+rVV10 structures that the learned potential PET-MAD searched, at 0 K with static nuclei. One-shot HSE06 is HSE06's energy and levels on r²SCAN+rVV10's orbitals, without self-consistency. Each member is in the lowest form that was found to keep its phase and its dopants' depth, and their sites in those needn't be alike. r²SCAN+rVV10's segregation energies, against 4 estimated from annealed surfaces (Y in ZrO2 and Al2O3, Ca in MgO and Mg in Al2O3): 143% off on average (our mark is 50%), and 3 are too large in size; 4 of 4 have the right sign. This missed our marks. Their trends across dopants, and the solution energies, are unchecked. A search with twice the effort, from another seed, found a lower form, by over 0.05 eV a cell, in 3 of 35 of the dopants' depths that keep their phase. The largest gain was 1.05 eV a cell, or 70% of their mean solution energy."], "members": [{"member": "anatase (I4₁/amd), (101)", "r²SCAN+rVV10": -0.179, "r²SCAN": -0.148, "PBEsol": -0.14, "LDA": -0.174, "one-shot HSE06": -0.188}, {"member": "rutile (P4₂/mnm), (110)", "r²SCAN+rVV10": 0.081, "r²SCAN": 0.127, "PBEsol": 0.11, "LDA": 0.057, "one-shot HSE06": 0.118}], "agreement": {"margin": 0.03, "all methods": {"on_each_member's_sign": {"agree": 2, "disagree": 0}, "on_each_pair's_order": {"agree": 1, "disagree": 0}}, "r²SCAN against r²SCAN+rVV10": {"on_each_member's_sign": {"agree": 2, "disagree": 0}, "on_each_pair's_order": {"agree": 1, "disagree": 0}, "mean_difference": 0.0385, "mean_absolute_difference_as_percent_of_the_mean_size": 29.6, "mean_absolute_difference_in_changes_between_members_as_percent_of_their_mean_size": 5.8}, "PBEsol against r²SCAN+rVV10": {"on_each_member's_sign": {"agree": 2, "disagree": 0}, "on_each_pair's_order": {"agree": 1, "disagree": 0}, "mean_difference": 0.034, "mean_absolute_difference_as_percent_of_the_mean_size": 26.2, "mean_absolute_difference_in_changes_between_members_as_percent_of_their_mean_size": 3.8}, "LDA against r²SCAN+rVV10": {"on_each_member's_sign": {"agree": 2, "disagree": 0}, "on_each_pair's_order": {"agree": 1, "disagree": 0}, "mean_difference": -0.0095, "mean_absolute_difference_as_percent_of_the_mean_size": 11.2, "mean_absolute_difference_in_changes_between_members_as_percent_of_their_mean_size": 11.2}, "one-shot HSE06 against r²SCAN+rVV10": {"on_each_member's_sign": {"agree": 2, "disagree": 0}, "on_each_pair's_order": {"agree": 1, "disagree": 0}, "mean_difference": 0.014, "mean_absolute_difference_as_percent_of_the_mean_size": 17.7, "mean_absolute_difference_in_changes_between_members_as_percent_of_their_mean_size": 17.7}}}, {"quantity": "the solution energy in the middle, against the dopants' and the host's own compounds and free HF and H2O at 0 K, in eV for each atom of the first-named dopant", "methods_and_checks": ["Single points, in VASP unless another code is named, on r²SCAN+rVV10 structures that the learned potential PET-MAD searched, at 0 K with static nuclei. One-shot HSE06 is HSE06's energy and levels on r²SCAN+rVV10's orbitals, without self-consistency. Each member is in the lowest form that was found to keep its phase and its dopants' depth, and their sites in those needn't be alike. r²SCAN+rVV10's segregation energies, against 4 estimated from annealed surfaces (Y in ZrO2 and Al2O3, Ca in MgO and Mg in Al2O3): 143% off on average (our mark is 50%), and 3 are too large in size; 4 of 4 have the right sign. This missed our marks. Their trends across dopants, and the solution energies, are unchecked. A search with twice the effort, from another seed, found a lower form, by over 0.05 eV a cell, in 3 of 35 of the dopants' depths that keep their phase. The largest gain was 1.05 eV a cell, or 70% of their mean solution energy."], "members": [{"member": "anatase (I4₁/amd), (101)", "r²SCAN+rVV10": -0.392, "r²SCAN": -0.395, "PBEsol": -0.225, "LDA": -0.289, "one-shot HSE06": -0.23}, {"member": "rutile (P4₂/mnm), (110)", "r²SCAN+rVV10": -0.448, "r²SCAN": -0.437, "PBEsol": -0.289, "LDA": -0.425, "one-shot HSE06": -0.305}], "agreement": {"margin": 0.03, "all methods": {"on_each_member's_sign": {"agree": 2, "disagree": 0}, "on_each_pair's_order": {"agree": 1, "disagree": 0}}, "r²SCAN against r²SCAN+rVV10": {"on_each_member's_sign": {"agree": 2, "disagree": 0}, "on_each_pair's_order": {"agree": 1, "disagree": 0}, "mean_difference": 0.004, "mean_absolute_difference_as_percent_of_the_mean_size": 1.7, "mean_absolute_difference_in_changes_between_members_as_percent_of_their_mean_size": 25.0}, "PBEsol against r²SCAN+rVV10": {"on_each_member's_sign": {"agree": 2, "disagree": 0}, "on_each_pair's_order": {"agree": 1, "disagree": 0}, "mean_difference": 0.163, "mean_absolute_difference_as_percent_of_the_mean_size": 38.8, "mean_absolute_difference_in_changes_between_members_as_percent_of_their_mean_size": 14.3}, "LDA against r²SCAN+rVV10": {"on_each_member's_sign": {"agree": 2, "disagree": 0}, "on_each_pair's_order": {"agree": 1, "disagree": 0}, "mean_difference": 0.063, "mean_absolute_difference_as_percent_of_the_mean_size": 15.0, "mean_absolute_difference_in_changes_between_members_as_percent_of_their_mean_size": 142.9}, "one-shot HSE06 against r²SCAN+rVV10": {"on_each_member's_sign": {"agree": 2, "disagree": 0}, "on_each_pair's_order": {"agree": 1, "disagree": 0}, "mean_difference": 0.153, "mean_absolute_difference_as_percent_of_the_mean_size": 36.3, "mean_absolute_difference_in_changes_between_members_as_percent_of_their_mean_size": 33.9}}}, {"quantity": "the solution energy in the top layer, against the dopants' and the host's own compounds and free HF and H2O at 0 K, in eV for each atom of the first-named dopant", "methods_and_checks": ["Single points, in VASP unless another code is named, on r²SCAN+rVV10 structures that the learned potential PET-MAD searched, at 0 K with static nuclei. One-shot HSE06 is HSE06's energy and levels on r²SCAN+rVV10's orbitals, without self-consistency. Each member is in the lowest form that was found to keep its phase and its dopants' depth, and their sites in those needn't be alike. r²SCAN+rVV10's segregation energies, against 4 estimated from annealed surfaces (Y in ZrO2 and Al2O3, Ca in MgO and Mg in Al2O3): 143% off on average (our mark is 50%), and 3 are too large in size; 4 of 4 have the right sign. This missed our marks. Their trends across dopants, and the solution energies, are unchecked. A search with twice the effort, from another seed, found a lower form, by over 0.05 eV a cell, in 3 of 35 of the dopants' depths that keep their phase. The largest gain was 1.05 eV a cell, or 70% of their mean solution energy."], "members": [{"member": "anatase (I4₁/amd), (101)", "r²SCAN+rVV10": -0.622, "r²SCAN": -0.59, "PBEsol": -0.409, "LDA": -0.525, "one-shot HSE06": -0.465}, {"member": "rutile (P4₂/mnm), (110)", "r²SCAN+rVV10": -0.599, "r²SCAN": -0.549, "PBEsol": -0.402, "LDA": -0.528, "one-shot HSE06": -0.392}], "agreement": {"margin": 0.03, "all methods": {"on_each_member's_sign": {"agree": 2, "disagree": 0}, "on_each_pair's_order": {"agree": 0, "disagree": 0, "too_close_to_tell": 1}}, "r²SCAN against r²SCAN+rVV10": {"on_each_member's_sign": {"agree": 2, "disagree": 0}, "on_each_pair's_order": {"agree": 0, "disagree": 0, "too_close_to_tell": 1}, "mean_difference": 0.041, "mean_absolute_difference_as_percent_of_the_mean_size": 6.7, "mean_absolute_difference_in_changes_between_members_as_percent_of_their_mean_size": null}, "PBEsol against r²SCAN+rVV10": {"on_each_member's_sign": {"agree": 2, "disagree": 0}, "on_each_pair's_order": {"agree": 0, "disagree": 0, "too_close_to_tell": 1}, "mean_difference": 0.205, "mean_absolute_difference_as_percent_of_the_mean_size": 33.6, "mean_absolute_difference_in_changes_between_members_as_percent_of_their_mean_size": null}, "LDA against r²SCAN+rVV10": {"on_each_member's_sign": {"agree": 2, "disagree": 0}, "on_each_pair's_order": {"agree": 0, "disagree": 0, "too_close_to_tell": 1}, "mean_difference": 0.084, "mean_absolute_difference_as_percent_of_the_mean_size": 13.8, "mean_absolute_difference_in_changes_between_members_as_percent_of_their_mean_size": null}, "one-shot HSE06 against r²SCAN+rVV10": {"on_each_member's_sign": {"agree": 2, "disagree": 0}, "on_each_pair's_order": {"agree": 0, "disagree": 0, "too_close_to_tell": 1}, "mean_difference": 0.182, "mean_absolute_difference_as_percent_of_the_mean_size": 29.8, "mean_absolute_difference_in_changes_between_members_as_percent_of_their_mean_size": null}}}, {"quantity": "the change in the top's vacuum level over the bottom's, with the dopants in the top layer, in eV", "methods_and_checks": ["Single points, in VASP unless another code is named, on r²SCAN+rVV10 structures that the learned potential PET-MAD searched, at 0 K with static nuclei. One-shot HSE06 is HSE06's energy and levels on r²SCAN+rVV10's orbitals, without self-consistency. Each member is in the lowest form that was found to keep its phase and its dopants' depth, and their sites in those needn't be alike. It hasn't been checked against measurements. A search with twice the effort, from another seed, found a lower form, by over 0.05 eV a cell, in 3 of 35 of the dopants' depths that keep their phase. The largest gain was 1.05 eV a cell, or 70% of their mean solution energy. A doped film often has several nearly tied forms, and which is lowest can change the vacuum's step by 1 eV, or as much as its whole size."], "members": [{"member": "anatase (I4₁/amd), (101)", "r²SCAN+rVV10": 0.09, "r²SCAN": 0.09, "PBEsol": 0.08, "LDA": 0.07}, {"member": "rutile (P4₂/mnm), (110)", "r²SCAN+rVV10": -0.08, "r²SCAN": -0.08, "PBEsol": -0.07, "LDA": -0.07}], "agreement": {"margin": 0.05, "all methods": {"on_each_member's_sign": {"agree": 2, "disagree": 0}, "on_each_pair's_order": {"agree": 1, "disagree": 0}}, "r²SCAN against r²SCAN+rVV10": {"on_each_member's_sign": {"agree": 2, "disagree": 0}, "on_each_pair's_order": {"agree": 1, "disagree": 0}, "mean_difference": 0.0, "mean_absolute_difference_as_percent_of_the_mean_size": 0.0, "mean_absolute_difference_in_changes_between_members_as_percent_of_their_mean_size": 0.0}, "PBEsol against r²SCAN+rVV10": {"on_each_member's_sign": {"agree": 2, "disagree": 0}, "on_each_pair's_order": {"agree": 1, "disagree": 0}, "mean_difference": 0.0, "mean_absolute_difference_as_percent_of_the_mean_size": 11.8, "mean_absolute_difference_in_changes_between_members_as_percent_of_their_mean_size": 11.8}, "LDA against r²SCAN+rVV10": {"on_each_member's_sign": {"agree": 2, "disagree": 0}, "on_each_pair's_order": {"agree": 1, "disagree": 0}, "mean_difference": -0.005, "mean_absolute_difference_as_percent_of_the_mean_size": 17.6, "mean_absolute_difference_in_changes_between_members_as_percent_of_their_mean_size": 17.6}}}]}